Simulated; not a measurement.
{"formula": "Ho2Se3", "space_group": "Fddd", "property": "dielectric response", "method": {"name": "r²SCAN perturbation theory for the field, and r²SCAN+rVV10 finite displacements for the vibrations, at 0 K", "program": "our DFT code", "known_error": "In our tests against measurements, in r²SCAN, electronic permittivities of main-group and closed-shell compounds were typically 4% too high (65 crystals), and static ones under 20 were 4% off (85, mostly measured at room temperature), but no tested crystal had 4f in the core without being an oxide."}, "notes": ["The indices and the reflectance, at normal incidence, hold well below the gap and above the vibrations, and the polarisability is by Clausius and Mossotti's relation. A single permittivity is a mean over directions, and the single index and the reflectance follow from the mean electronic permittivity. The principal indices are listed lowest first, and the birefringence is their spread.", "Tensors have x along a and y in the plane of a and b, and a Born tensor is that of the atom at its site's listed position, with a row for each direction of the field. An element's sites are numbered in the structure's order.", "The listed frequencies are harmonic, at Γ and transverse, with each degenerate set given once. Stability away from Γ wasn't calculated.", "The remaining notes are on the crystal's structure and ground state.", "Ho is calculated as trivalent, with its 4f electrons held in the core, so their moment and levels are left out. Its PAW file is pslibrary's, regenerated with an added f projector that was set by agreement with VASP.", "The gap in r²SCAN+rVV10 is typically 20 to 30% too narrow, by our tests."], "values": {"static_permittivity": 15.5, "electronic_permittivity": 6.5, "ionic_permittivity": 8.99, "refractive_index": 2.55, "principal_refractive_indices": [2.524, 2.55, 2.573], "birefringence": 0.049, "reflectance_below_the_gap": 0.19, "electronic_polarisability_Å3_per_formula_unit": 21.5, "static_permittivity_tensor": [[14.9, 0, 0], [0, 15.8, 0], [0, 0, 15.8]], "electronic_permittivity_tensor": [[6.37, 0, 0], [0, 6.5, 0], [0, 0, 6.62]], "born_charges_e": [{"site": "Ho1", "mean": 3.65, "tensor": [[3.05, 0.6, 0], [0.57, 3.29, 0], [0, 0, 4.62]]}, {"site": "Ho2", "mean": 4.03, "tensor": [[4.41, -1.13, 0], [-1.25, 4.35, 0], [0, 0, 3.34]]}, {"site": "Se1", "mean": -2.51, "tensor": [[-1.65, 0, 0], [0, -3.6, -0.08], [0, -0.11, -2.29]]}, {"site": "Se2", "mean": -2.59, "tensor": [[-2.9, 0.23, 0.82], [0.23, -2.02, 0.18], [0.8, 0.21, -2.84]]}], "infrared_active_frequencies_cm-1": [63, 63, 76, 77, 104, 109, 110, 131, 134, 134, 139, 139, 150, 155, 159, 168, 171, 172, 174, 178, 195], "permittivity_that_each_adds": [0.03, 0.04, 0.22, 0.01, 0.77, 0.76, 0.99, 0.84, 1.27, 0.73, 1.2, 0.1, 0.0, 0.01, 0.46, 0.21, 0.52, 0.47, 0.22, 0.01, 0.13], "other_optical_frequencies_cm-1": [38, 55, 63, 70, 77, 78, 79, 85, 86, 93, 101, 104, 110, 111, 129, 134, 137, 137, 139, 142, 143, 149, 151, 157, 158, 163, 166, 169, 170, 171, 173, 181, 190, 194, 207, 210], "highest_polar_longitudinal_frequency_cm-1": 223}, "structure": {"origin_choice": 2, "cell": {"a": 8.101, "b": 11.363, "c": 24.185}, "sites": [["Ho", "16g", 0.125, 0.125, 0.0409], ["Ho", "16g", 0.125, 0.125, 0.3776], ["Se", "16e", 0.369, 0.125, 0.125], ["Se", "32h", 0.1185, 0.3731, 0.2064]], "relaxed_in": "r²SCAN+rVV10", "starting_structure": "a calculated one from the Materials Project"}, "ground_state": {"method": "r²SCAN+rVV10", "program": "our DFT code", "energy_above_hull_meV_per_atom": 0, "magnetic_order_without_4f_moments": "none"}, "notes_on_the_results": {"notes": ["Of the 8.99 that the ions add to the mean permittivity, 1.27 comes from the vibration at 134 cm⁻¹ (kinetic energy 63% Se and 37% Ho), 1.20 from that at 139 cm⁻¹ (81% Se and 19% Ho) and 0.99 from that at 110 cm⁻¹ (71% Ho and 29% Se). The lowest vibration that adds 0.1 or more is at 76 cm⁻¹ (79% Ho and 21% Se), and adds 0.22. The polar vibrations' mean frequency, weighted by what each adds and taken over inverse squares, is 127 cm⁻¹.", "The lowest optical vibration's kinetic energy is 70% Ho and 30% Se, and the highest one's 77% Se and 23% Ho.", "The structure's symmetry forbids piezoelectricity."]}, "run_times": {"this_property": ["Our DFT code, r²SCAN+rVV10 finite-difference Γ-point phonons with their ground state (20 atoms, 32 k-points): 15 min on 16 vCPUs (AMD EPYC).", "Our DFT code, r²SCAN DFPT permittivity and Born charges with their ground state (20 atoms, 32 k-points, 64-point k-mesh for the field's response in a reduced basis): 8.0 min on 16 vCPUs (AMD EPYC).", "Together these used 6.0 vCPU-hours."]}}